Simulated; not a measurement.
{"formula": "C3H11IN2", "space_group": "P2_1/c", "property": "electric field gradients and quadrupole couplings", "method": {"name": "r²SCAN+rVV10", "program": "dft", "known_error": "In our tests on 74 crystals, 83 quadrupole couplings of various elements lay typically 10% from the measured ones, and within 25% four times in five, though small ones can be far off."}, "notes": ["The gradients are for atoms at rest. Vzz is the tensor's principal value of largest size. A coupling is the size of eQVzz/h, for the isotope's tabulated quadrupole moment Q (Stone, IAEA, INDC(NDS)-0833, 2021). A site's number counts its element's sites in the structure's order.", "Spin–orbit coupling is left out, which can move the gradients at and beside I. In our tests it moved some heavy elements' by next to nothing, and Bi's in Bi₂Se₃ by over half.", "Our tests had no ²H, and no ¹⁴N in a molecule. Where water or a CH₃, NH₃ or NH₄ group turns, a measured coupling is an average, and can be far smaller.", "The remaining notes are on the crystal's structure and ground state.", "In a crystal of molecules, the gap in r²SCAN+rVV10 was typically 35 to 45% narrower than by G₀W₀ in our tests.", "With spin–orbit coupling a gap in r²SCAN+rVV10 is usually too narrow, so it needn't be nearer the real one than the gap without."], "caution": "Some of these results are doubtful; see the notes after them.", "structure": {"cell": {"a": 4.805, "b": 10.116, "c": 14.264, "beta": 104.49}, "sites": [["C", "4e", 0.0075, 0.1768, 0.1527], ["C", "4e", 0.1681, 0.2012, 0.6339], ["C", "4e", 0.1679, 0.0518, 0.1393], ["H", "4e", 0.02, 0.6796, 0.2733], ["H", "4e", 0.0268, 0.5704, 0.7861], ["H", "4e", 0.1064, -0.003, 0.6265], ["H", "4e", 0.1176, 0.6485, 0.6489], ["H", "4e", 0.1846, 0.0695, 0.8747], ["H", "4e", 0.1952, 0.5824, 0.9087], ["H", "4e", 0.1894, 0.0467, 0.0644], ["H", "4e", 0.2064, 0.6758, 0.3977], ["H", "4e", 0.2076, 0.2033, 0.5618], ["H", "4e", 0.3737, 0.1926, 0.688], ["H", "4e", 0.3853, 0.0551, 0.1871], ["N", "4e", 0, 0.5803, 0.8586], ["N", "4e", 0.0222, 0.5645, 0.6659], ["I", "4e", 0.4599, 0.6747, 0.0943]], "relaxed_in": "r²SCAN+rVV10", "starting_structure": "a measured one from the Crystallography Open Database"}, "values": {"sites": {"C1": {"Vzz_1e21_V_per_m2": -0.7, "asymmetry": 0.63}, "C2": {"Vzz_1e21_V_per_m2": 3.59, "asymmetry": 0.24}, "C3": {"Vzz_1e21_V_per_m2": 2.2, "asymmetry": 0.35}, "H1": {"Vzz_1e21_V_per_m2": 2.67, "asymmetry": 0.04, "isotope": "2H", "quadrupole_coupling_size_MHz": 0.184, "highest_NQR_line_MHz": 0.14}, "H2": {"Vzz_1e21_V_per_m2": 1.47, "asymmetry": 0.03, "isotope": "2H", "quadrupole_coupling_size_MHz": 0.101, "highest_NQR_line_MHz": 0.077}, "H3": {"Vzz_1e21_V_per_m2": 2.8, "asymmetry": 0.03, "isotope": "2H", "quadrupole_coupling_size_MHz": 0.193, "highest_NQR_line_MHz": 0.146}, "H4": {"Vzz_1e21_V_per_m2": 3.28, "asymmetry": 0.12, "isotope": "2H", "quadrupole_coupling_size_MHz": 0.227, "highest_NQR_line_MHz": 0.177}, "H5": {"Vzz_1e21_V_per_m2": 3.55, "asymmetry": 0.11, "isotope": "2H", "quadrupole_coupling_size_MHz": 0.246, "highest_NQR_line_MHz": 0.191}, "H6": {"Vzz_1e21_V_per_m2": 3.06, "asymmetry": 0.03, "isotope": "2H", "quadrupole_coupling_size_MHz": 0.211, "highest_NQR_line_MHz": 0.16}, "H7": {"Vzz_1e21_V_per_m2": 2.63, "asymmetry": 0.04, "isotope": "2H", "quadrupole_coupling_size_MHz": 0.182, "highest_NQR_line_MHz": 0.138}, "H8": {"Vzz_1e21_V_per_m2": 2.64, "asymmetry": 0.04, "isotope": "2H", "quadrupole_coupling_size_MHz": 0.183, "highest_NQR_line_MHz": 0.139}, "H9": {"Vzz_1e21_V_per_m2": 2.59, "asymmetry": 0.08, "isotope": "2H", "quadrupole_coupling_size_MHz": 0.179, "highest_NQR_line_MHz": 0.138}, "H10": {"Vzz_1e21_V_per_m2": 2.66, "asymmetry": 0.08, "isotope": "2H", "quadrupole_coupling_size_MHz": 0.184, "highest_NQR_line_MHz": 0.142}, "H11": {"Vzz_1e21_V_per_m2": 2.66, "asymmetry": 0.06, "isotope": "2H", "quadrupole_coupling_size_MHz": 0.184, "highest_NQR_line_MHz": 0.141}, "N1": {"Vzz_1e21_V_per_m2": -2.47, "asymmetry": 0.91, "isotope": "14N", "quadrupole_coupling_size_MHz": 1.22, "highest_NQR_line_MHz": 1.19}, "N2": {"Vzz_1e21_V_per_m2": -8.0, "asymmetry": 0.3, "isotope": "14N", "quadrupole_coupling_size_MHz": 3.95, "highest_NQR_line_MHz": 3.26}, "I": {"Vzz_1e21_V_per_m2": 4.72, "asymmetry": 0.9, "Vzz_axis": "at 18° to the line to its nearest atom, an H", "isotope": "127I", "quadrupole_coupling_size_MHz": 78.6, "highest_NQR_line_MHz": 21.1}}}, "ground_state": {"method": "r²SCAN+rVV10", "program": "dft", "energy_above_hull_meV_per_atom": 58, "magnetic_order": "none"}, "notes_on_the_results": {"notes": ["By Löwdin's projections, I's p orbital along the axis of Vzz holds 1.88 electrons, and the two across it 1.91 each on average. These counts move charge from anions to cations, so they compare only between sites with like neighbours, and to about 0.03 electron. In our tests an imbalance of under 0.2 electron followed the gradient poorly.", "Where the asymmetry is near 1, Vzz's sign and axis say little.", "The remaining notes are on the crystal's structure and ground state.", "Its volume ends 6% smaller than in the measured structure from which it began. The calculation leaves out thermal and zero-point expansion."]}, "run_times": {"this_property": ["r²SCAN+rVV10 single point with electric field gradients (68 atoms, 56 k-points): 23 s on 16 vCPUs (AMD EPYC).", "r²SCAN+rVV10 single point (68 atoms, 56 k-points): 29 s on 16 vCPUs (AMD EPYC).", "Together these used 14 vCPU-minutes."]}}